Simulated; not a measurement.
{"formula": "Ga3AlSb4", "space_group": "P-43m", "property": "relaxed structure and formation energy", "method": {"name": "r²SCAN+rVV10", "program": "dft", "known_error": "On compounds with a large volume per atom in our tests, it missed measured formation enthalpies by 0.06 eV per atom and volumes by 1.7% on average. Its competing phases and elements may have used one too. Put on one zero, their energies agreed within 0.13 meV per atom in nine of ten, but about one magnetic run in fifty ended in another state."}, "notes": ["A learned potential took the relaxation's first steps, and DFT finished it. No distortion of lower symmetry was looked for, except any that an order of spins or orbitals brings, so the crystal may be unstable against one.", "The values with spin–orbit coupling rest on a further run, with no atom moved. All the others leave it out.", "The hull is built from a list of measured and predicted phases of these elements, in the same method. Most of those were relaxed by a learned potential and then loosely by DFT, which in a few left the potential's cell as it was.", "The formation energy is relative to α-Ga, fcc Al and rhombohedral Sb.", "Our list of phases has no other structure of this formula, so none was compared.", "Without spin–orbit coupling, a narrow gap in r²SCAN+rVV10 of a compound of Sb, Te, Hg or Tl can be too wide as well as too narrow.", "With spin–orbit coupling a gap in r²SCAN+rVV10 is usually too narrow, so it needn't be nearer the real one than the gap without."], "structure": {"cell": {"a": 6.119}, "sites": [["Ga", "3c", 0, 0.5, 0.5], ["Al", "1a", 0, 0, 0], ["Sb", "4e", 0.2507, 0.2507, 0.2507]], "relaxed_in": "r²SCAN+rVV10", "before_relaxation": {"source": "an ordered model of a disordered alloy, made by putting other elements into a structure from the Materials Project or the Crystallography Open Database and relaxing it with the learned potential PET-OMat", "space_group": "P-43m", "cell": {"a": 6.22}, "sites": [["Ga", "3c", 0, 0.5, 0.5], ["Al", "1a", 0, 0, 0], ["Sb", "4e", 0.2502, 0.2502, 0.2502]]}}, "values": {"formation_energy_eV_per_atom": -0.212, "energy_above_hull_meV_per_atom": 2, "cohesive_energy_eV_per_atom": 3.21, "band_gap_eV": 0.72, "gap_is_direct": false, "least_direct_gap_eV": 0.75, "density_g_per_cm3": 5.24, "volume_Å3_per_atom": 28.64, "magnetic_order": "none", "formation_energy_with_spin_orbit_eV_per_atom": -0.211, "band_gap_with_spin_orbit_eV": 0.5, "least_direct_gap_with_spin_orbit_eV": 0.54, "dimensions_of_bonding": 3, "is_polar": false, "nearest_neighbours_Å": {"Ga–Sb": 2.65, "Al–Sb": 2.66}, "neighbours": {"Ga": "4 Sb at 2.65 Å [tetrahedron]", "Al": "4 Sb at 2.66 Å [tetrahedron]", "Sb": "3 Ga at 2.65 Å and 1 Al at 2.66 Å"}, "lowest_mixture_of_other_formulas": [{"formula": "GaSb", "space_group": "F-43m", "share_of_atoms": 0.75, "formation_energy_eV_per_atom": -0.206, "structure_is_from": "the Materials Project"}, {"formula": "AlSb", "space_group": "F-43m", "share_of_atoms": 0.25, "formation_energy_eV_per_atom": -0.238, "structure_is_from": "the Materials Project"}], "energy_above_that_mixture_meV_per_atom": 2}, "notes_on_the_results": {"notes": ["No moments survive from a start with parallel spins.", "The band gap is indirect, from Γ to R. The least direct gap lies at Γ."]}, "run_times": {"relaxation_and_ground_state": ["The learned potential PET-MAD, first guess at the structure, which DFT may not use (8 atoms): 13 s on 4 vCPUs (AMD EPYC).", "r²SCAN+rVV10 single point, 3 runs (8 atoms): from 10 s (256 k-points) to 14 s (54 k-points, spin-polarised) on 4 vCPUs, summing to 34 s.", "r²SCAN+rVV10 relaxation (8 atoms, 5×5×5 k-mesh, 5 steps): 21 s on 4 vCPUs (Intel Xeon).", "r²SCAN+rVV10 single point with band energies, 2 runs (8 atoms, 5×5×5 k-mesh): 13 s (bands at 10 k-points) and 27 s (bands at 36 k-points) on 4 vCPUs (Intel Xeon).", "r²SCAN+rVV10+SOC single point with band energies, 2 runs (8 atoms, 54 k-points): 6 s (bands at 8 k-points) and 8 s (with a search for the band edges over many further k-points) on 16 vCPUs (AMD EPYC).", "Together these used 11 vCPU-minutes."]}}